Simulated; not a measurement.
{"formula": "Ca3Ga3SbSi2O14", "space_group": "P321", "property": "spin–orbit splittings at the band edges", "method": {"name": "r²SCAN with spin–orbit coupling", "program": "dft", "known_error": "In our tests on 11 semiconductors with no atom heavier than tellurium, r²SCAN's split-off energies were typically 5% under the measured ones (in Carrier and Wei, arXiv:cond-mat/0403409), while its gaps are usually too narrow, and its spin splittings have had only one test against measurement (Sakano et al., arXiv:1205.3005)."}, "notes": ["The bands, and so the gap, were made self-consistent with spin–orbit coupling, with no atom moved.", "Coordinates of k are in the reciprocal axes of the conventional cell.", "The remaining notes are on the crystal's structure and ground state.", "The gap in r²SCAN is typically 20 to 30% too narrow, by our tests."], "structure": {"cell": {"a": 8.099, "c": 4.994}, "sites": [["Ca", "3e", 0.4265, 0, 0], ["Ga", "3f", 0.7467, 0, 0.5], ["Sb", "1a", 0, 0, 0], ["Si", "2d", "1/3", "2/3", 0.4512], ["O", "2d", "1/3", "2/3", 0.7712], ["O", "6g", 0.0857, 0.2256, 0.7661], ["O", "6g", 0.156, 0.68, 0.3128]], "relaxed_in": "r²SCAN", "starting_structure": "a calculated one from the Materials Cloud three-dimensional crystals database, as copied in the data set Massive Atomic Diversity"}, "values": {"r²SCAN_gap_without_the_coupling_eV": 4.42, "r²SCAN_gap_with_the_coupling_eV": 4.42, "valence_top_at": "near k = (0.17, 0, 0.49)", "conduction_bottom_at": "Γ", "valence_spin_splitting_meV": 7, "valence_spin_splitting_coefficient_α_eV_Å": 0.07, "conduction_spin_splitting_meV": 0, "conduction_spin_splitting_coefficient_α_eV_Å": "under 0.05"}, "ground_state": {"method": "r²SCAN", "program": "dft", "energy_above_hull_meV_per_atom": 0, "magnetic_order": "none"}, "notes_on_the_results": {"notes": ["Without the coupling, neither edge is a threefold level that lies clear of the other bands, so no split-off energy is given.", "Spins at the valence edge: the band's two branches lie 6.7 meV apart. The edge lies 0.150 Å⁻¹ from A, where time reversal makes them meet, and 2.0 meV higher than the band there. Near A they part by 2αk, with a linear coefficient α of 0.07 eV Å along [0 0 1] and next to nothing across it. The spins keep mostly to one axis, along [0 0 1]. Their component along it makes up 100% of their squared length, with each direction of k weighted by its splitting squared.", "Spins at the conduction edge: the band's two branches lie within 1 meV of each other. Near Γ they have no splitting that is linear in k, or one with a coefficient under 0.05 eV Å."]}, "run_times": {"this_property": ["r²SCAN+SOC single point with band energies (23 atoms, 36 k-points, with a search for the band edges): 7.0 min on 16 vCPUs (Intel Xeon)."]}}